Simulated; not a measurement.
{"formula": "Rb3Sb2OCl10", "space_group": "I4/mmm", "property": "optical response and colour of a metal", "method": {"name": "r²SCAN+rVV10", "program": "dft", "known_error": "In our tests on 21 metals, its reflectance near 633 nm missed the measured one by 4 percentage points in the median, but by 19 to 28 in copper, TiN and AuAl₂, and in an earlier test by 38 in VN."}, "notes": ["The spectrum is that of independent particles, without local fields or spin–orbit coupling. The free electrons' damping isn't calculated, but taken as 0.1 eV. The transitions between bands are smeared by 0.1 eV, and their lifetimes, which would smooth peaks and dips, are left out.", "A reflectance is a flat surface's at normal incidence, and the colour is that of its mirror reflection in daylight. They and ε are means over polarisations. The film is free-standing and has that mean ε, and the sunlight is AM1.5G. The sphere is far smaller than the wavelength, and a value for a range is a mean over photon energy.", "The lowest plasmon is taken as the first energy at which ε₁ rises through zero with an ε₂ under 2, or under 5 if that zero is sharp. The strongest peak of energy loss can lie far higher."], "caution": "The crystal's structure or ground state is in some doubt; see the notes after the results.", "structure": {"cell": {"a": 7.147, "c": 17.942}, "sites": [["Rb", "2a", 0, 0, 0], ["Rb", "4d", 0, 0.5, 0.25], ["Sb", "4e", 0, 0, 0.3926], ["O", "2b", 0, 0, 0.5], ["Cl", "4e", 0, 0, 0.2532], ["Cl", "16m", 0.2436, 0.2436, 0.3837]], "relaxed_in": "r²SCAN+rVV10", "starting_structure": "a calculated one, made by putting other elements into a structure from the Materials Project or the Crystallography Open Database and relaxing it with the learned potential PET-OMat"}, "values": {"unscreened_plasma_energy_of_free_electrons_eV": 1.26, "polarisation_of_plasmon_and_onset": "across c", "lowest_plasmon_eV": 0.61, "interband_onset_eV": 5.11, "width_of_clear_window_above_plasmon_eV": 4.51, "reflectance_percent": {"450 nm": 9, "550 nm": 9, "633 nm": 7, "650 nm": 7}, "permittivity_at_633_nm": {"ε1": 2.9, "ε2": 0.02}, "interband_ε2": {"0.5 eV": 2.5, "0.75 eV": 2.2, "1 eV": 1.3, "1.25 eV": 0.28, "1.5 eV": 0.05, "2 eV": 0.0, "3 eV": 0.49, "5 eV": 0.89}, "colour_CIELAB": {"L*": 35, "a*": -4, "b*": -3, "C*": 5}, "sunlight_absorbed_by_an_opaque_piece_percent": 89, "daylight_through_a_10_nm_film_percent": 96, "width_of_hyperbolic_range_eV": 0.0, "absorption_of_a_small_sphere_in_water_um2_per_um3": {"400 to 700 nm": 2.1, "700 to 1350 nm": 4.0}, "mean_interband_ε2_from_800_to_2500_nm": 1.2}, "ground_state": {"method": "r²SCAN+rVV10", "program": "dft", "energy_above_hull_meV_per_atom": 26, "magnetic_order": "none"}, "notes_on_the_results": {"notes": ["The free electrons' plasma energy is 1.26 eV (1.2 across c and 1.3 along c). The plasmon is given for light polarised across c, since no other principal axis has a lower one. With the transitions between bands, the lowest plasmon lies at 0.61 eV, where that polarisation's ε₁ rises through zero and ε₂, with the free electrons' part, is 0.95. By axis, the lowest plasmons are: 0.61 eV across c and 1.31 eV along c.", "Up to 8 eV, the mean ε₂ of the transitions between bands has 5 peaks, of which the lowest in energy and the most prominent are 0.82 at 2.7 eV, 0.63 at 4.2 eV, 2.5 at 5.2 eV and 3.2 at 6.5 eV. For light polarised across c, the ε₂ of the transitions between bands first reaches 1 at 5.11 eV. It stays under 1 from the plasmon up to 5.11 eV, which is a clear window of 4.51 eV.", "At 633 nm, depending on the polarisation, it reflects 8% across c and 4% along c, a contrast of 5 points by the unrounded values.", "Between 0.5 and 5 eV, a small sphere of it in water absorbs with its most prominent peak at 1.06 eV, where its cross-section for each volume is 11 μm² per μm³ and ε is −1.7 + 2.5i for the polarisation that absorbs most. The sphere's plasmon needs ε₁ near −3.5 and a small ε₂.", "From 0.61 eV to 1.31 eV, ε₁ is negative for one polarisation and positive for another. But to count as hyperbolic it has to be larger in size than ε₂ in both, and no such range is 0.05 eV wide. Within that stretch it comes nearest at 1.16 eV, where ε is 2.1 + 0.22i across c and −1.1 + 1.4i along c.", "The remaining notes are on the crystal's structure and ground state.", "The ground state's Fermi level lies about 0.8 eV above a gap of about 1.2 eV, with 1 electron between them for every 16 atoms.", "By the formula's charges, its Sb has a partly filled s shell, so in the real crystal those ions may split into two valences and open a gap. In our tests BaBiO₃, SrBiO₃ and BiO₂ were metals with one Bi site, but had gaps in lower forms with two."]}, "run_times": {"this_property": ["r²SCAN+rVV10 single point with independent-particle optics (16 atoms, 147 k-points, 191 bands, k·p interpolation between the k-points): 26 s on 16 vCPUs (AMD EPYC)."]}}